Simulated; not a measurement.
{"formula": "Sc2Pd3Sn", "space_group": "P-3m1", "property": "Mössbauer parameters", "of": {"nucleus": "119Sn"}, "method": {"name": "r²SCAN", "program": "dft", "known_error": "In our tests its isomer shifts missed 27 measured ones by 0.12 mm/s on average, and its splittings were typically a quarter off, and too large for tin(II)."}, "notes": ["The parameters are for atoms at rest. Velocities are for the γ ray of 23.87 keV. The splitting has the sign of eQVzz, for the excited level's tabulated quadrupole moment Q of −132 mb (Stone, IAEA, INDC(NDS)-0833, 2021).", "The isomer shift is against CaSnO₃ or SnO₂, from the density at the nucleus by a straight line that is fitted to the measured shifts of 27 sites. How well it ranks similar crystals hasn't been tested.", "Spin–orbit coupling is left out, which can move the gradients at and beside Sn. In our tests it moved some heavy elements' by next to nothing, and Bi's in Bi₂Se₃ by over half."], "values": {"sites": {"Sn": {"isomer_shift_mm_per_s": 1.45, "quadrupole_splitting_mm_per_s": -0.05, "Vzz_1e21_V_per_m2": 0.55, "asymmetry": 0, "Vzz_axis": "along c (towards a neighbouring Pd)"}}}, "structure": {"cell": {"a": 4.621, "c": 11.443}, "sites": [["Sc", "1a", 0, 0, 0], ["Sc", "1b", 0, 0, 0.5], ["Sc", "2d", "1/3", "2/3", 0.1721], ["Pd", "2c", 0, 0, 0.2463], ["Pd", "2d", "1/3", "2/3", 0.4219], ["Pd", "2d", "1/3", "2/3", 0.9231], ["Sn", "2d", "1/3", "2/3", 0.6686]], "relaxed_in": "r²SCAN", "starting_structure": "a calculated one from the Alexandria database"}, "ground_state": {"method": "r²SCAN", "program": "dft", "energy_above_hull_meV_per_atom": 10, "magnetic_order": "none"}, "notes_on_the_results": {"notes": ["By Löwdin's projections, Sn's valence shell holds 1.37 s and 3.21 p electrons, of which the p orbital along the axis of Vzz holds 1.07 electrons, and the two across it 1.07 each on average. These counts move charge from anions to cations, so they compare only between sites with like neighbours, and to about 0.03 electron. In our tests an imbalance of under 0.2 electron followed the gradient poorly. In a few test crystals an s electron was worth about +3.6 mm/s of shift, and a p electron −0.4."]}, "run_times": {"this_property": ["r²SCAN single point with electric field gradients (12 atoms, 1,125 k-points): 14 s on 16 vCPUs (AMD EPYC).", "r²SCAN single point with electric field gradients (12 atoms, 540 k-points): 21 s on 4 vCPUs (AMD EPYC).", "r²SCAN single point (12 atoms, 540 k-points): 30 s on 4 vCPUs (AMD EPYC).", "Together these used 7.1 vCPU-minutes."]}}